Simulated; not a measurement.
{"step": "cyclo[C(CHCH2)CCCHCH]* → cyclo[C(CHCH)CCCHCH]* + H*", "face": "Ru(10-15)", "about": "Part of a network of reactions for the thermal atomic layer deposition of Ru on itself. The slab was cut from the crystal at rev-vdW-DF2's lattice (a = 2.711, c = 4.276 Å), and is 7.2 Å thick, with its lowest 50% of atoms held. It has narrow (0001) terraces, between steps of both close-packed sorts. In rev-vdW-DF2's tests of this slab with Cl, CO and an adatom, a finer k-mesh than the energies' moved an energy of adsorption by up to 0.01 eV (0.6%), a wider cell (where the site was the same) by 0.01 eV (0.6%), and more held layers by 0.13 eV (7.0%), where the percentages are of those energies' mean size.", "method": "Plane-wave PAW DFT in our DFT code. rev-vdW-DF2 made the structures and vibrations, from starts that learned potentials proposed, and r²SCAN+rVV10, optB88-vdW and RPBE are single points on those structures. optB88-vdW is close kin to rev-vdW-DF2, so their agreement shows little, and RPBE has no dispersion, so it binds large fragments too weakly. A star marks what is adsorbed. Each fragment is alone in its cell on a clean face, where a film that grows is crowded and rough. Energies are electronic, with no zero-point energy unless they say so. The slab is Ru80, with its lowest 40 atoms held, in a cell of 1.35 nm² by 25 Å, with a dipole correction. Its k-mesh is 2×2 shifted for structures and 3×3 for energies, which are extrapolated from a Gaussian smearing of 0.2 eV. Each energy had a search for lower electronic states. rev-vdW-DF2's also tested for a magnet, and the other methods have spin only where it found one. Wavenumbers are with the slab held still, so by the reduced mass the stretch of a bond to one of its atoms is too low, by up to about half where that atom is much the lighter. Reactants and products are each at their lowest found, and apart, from runs that aren't among those timed here. Atoms count as bonded within 1.22 times the sum of their covalent radii plus 0.1 Å, and hollows of different stacking aren't told apart.", "search": "The learned potential PET-MAD began 18 scans and 40 guesses with the bonds half made, and refined the lowest, which it also tried at 24 other places. Another learned potential climbed from 32 copies of the lowest tops. DFT tried 3 of the lowest paths, and a lower one may exist. Moves between sites and conformers are taken to be faster than the step. One calculator jumped between all these structures, which is the likely cause of any warning on its trajectory's energy.", "known_errors": ["Against 15 barriers of small molecules on Ru, Rh, Ir and NiAl, derived from measurements (three are those of functionals that match molecular beams, one of them RPBE), the mean absolute error was 0.41 eV (46% of the mean size) in rev-vdW-DF2, 0.50 (55%) in r²SCAN+rVV10, 0.35 (39%) in optB88-vdW and 0.16 (18%) in RPBE. On average rev-vdW-DF2 put the 7 from the gas 0.56 eV (77%) too low, the 5 splittings on the surface 0.29 eV (31%) too low and the 3 recombinations 0.28 eV (22%) too high. In rev-vdW-DF2, 29 differences between them of over 0.2 eV (0.87 on average) were 58% off, and 86% had the right sign. So rev-vdW-DF2 missed our pass mark (0.2 eV and 25%, with differences under 50% off and 85% right in sign). RPBE met it. Trends between faces are barely tested. No measured case had a halogen, a precursor or a large ligand, or was on Mo or a silicide.", "A random 162 steps were searched again on PET-MAD alone, about three times as hard and from another seed. In rev-vdW-DF2 its top was over 0.1 eV lower (about 14% of a typical barrier) in 24, and that much higher in 11. Only 10 of the lower ones were converged saddles that lead to the products, and those were at most 0.5 eV lower.", "As a test of the program alone, VASP made r²SCAN+rVV10 single points on the same structures for 1099 steps of smaller fragments without spin. Its barriers differed from our DFT code's by a mean 0.004 eV (0.6% of their mean size), and by at most 0.03."], "outcome": "The top is a saddle that was converged on DFT's forces, with a negative curvature along its mode. DFT relaxations from its two sides gave the structures before and after it. Those could stop at 0.05 eV/Å, so either may be a shelf and no true minimum.", "top_above_the_reactants_eV": {"rev-vdW-DF2": 0.55, "r²SCAN+rVV10": 0.56, "optB88-vdW": 0.69, "RPBE": 1.0, "range": "0.45 eV, 64% of their mean size (0.14 eV without RPBE)"}, "reaction_energy_eV": {"rev-vdW-DF2": -0.21, "r²SCAN+rVV10": -0.33, "optB88-vdW": -0.04, "RPBE": 0.18, "range": "0.51 eV, 268% of their mean size (0.29 eV without RPBE)", "signs": "differ, but only by RPBE's"}, "rates": {"about": "By transition-state theory, at kT/h over the highest in free energy of the top and the two sides, with no tunnelling, diffusion or count of equivalent paths. Where two fragments meet, a constant is per site, and is to be multiplied by both coverages. The adsorbate's atoms vibrate harmonically on a rigid slab, with imaginary modes and those under 50 cm⁻¹ raised to that, which understates the entropy of what is loosely bound.", "°C": [200, 300, 400], "forward": {"rev-vdW-DF2_zero_point_change_to_the_top_eV": -0.16, "rev-vdW-DF2_prefactor_over_the_top_at_300_°C_per_s": "2.6e+12", "log10_rate_constant_per_s": {"rev-vdW-DF2": [8.3, 9.0, 9.6], "r²SCAN+rVV10": [8.2, 9.0, 9.5], "optB88-vdW": [6.8, 7.8, 8.5], "RPBE": [3.5, 5.1, 6.2], "range": [4.8, 3.9, 3.4], "range_without_RPBE": [1.5, 1.2, 1.1]}}, "backward": {"rev-vdW-DF2_zero_point_change_to_the_top_eV": 0.0, "rev-vdW-DF2_prefactor_over_the_top_at_300_°C_per_s": "8.7e+12", "log10_rate_constant_per_s": {"rev-vdW-DF2": [4.8, 6.3, 7.3], "r²SCAN+rVV10": [3.5, 5.2, 6.3], "optB88-vdW": [5.2, 6.6, 7.5], "RPBE": [4.3, 5.8, 6.9], "range": [1.7, 1.4, 1.2], "range_without_RPBE": [1.7, 1.4, 1.2]}}}, "in_rev-vdW-DF2": {"apart": {"cyclo[C(CHCH2)CCCHCH]*": "C to 1 Ru (×5); C to 2 Ru (×2)", "cyclo[C(CHCH)CCCHCH]*": "C to 3 Ru; C to 1 Ru (×3); C to 2 Ru (×2)", "H*": "H to 2 Ru"}, "along_the_path": {"before": {"eV_against_the_top_on_the_structures_mesh": -0.34, "parting_C1–H2_Å": 1.17, "bonded": "C to 2 Ru (×3); H to 1 Ru; C to 1 Ru (×3)"}, "top": {"eV_against_the_top_on_the_structures_mesh": 0.0, "parting_C1–H2_Å": 1.61, "bonded": "C to 2 Ru (×3); H to 1 Ru; C to 1 Ru (×3)"}, "after": {"eV_against_the_top_on_the_structures_mesh": -0.48, "parting_C1–H2_Å": 2.74, "bonded": "C to 2 Ru (×3); H to 2 Ru; C to 1 Ru (×3)"}}, "at_the_top": {"bonds_to_the_slab_Å": {"C1–Ru(s)": [2.14, 2.26], "H2–Ru(s)": [1.75], "C4–Ru(s)": [2.28], "C7–Ru(s)": [2.01, 2.14], "C8–Ru(s)": [2.07, 2.17], "C9–Ru(s)": [2.48], "C11–Ru(s)": [2.22]}, "own_bonds_Å": {"C1–C4": 1.48, "C4–C6": 1.44, "C6–C7": 1.45, "C7–C8": 1.46, "C8–C9": 1.45, "C6–C11": 1.47, "C9–C11": 1.45}, "bader_charge_e": -1.21, "bader_charges_e": {"C1": -0.29, "C4": -0.1, "C6": -0.07, "C7": -0.31, "C8": -0.3, "C9": -0.1, "C11": -0.13}, "work_function_eV": {"clean": 4.87, "with_it": 4.54}, "d_band_centre_of_the_bonded_atoms_when_clean_eV": -1.45, "largest_move_of_a_slab_atom_Å": 0.1, "wavenumbers_cm-1": "921i 139 199 245 269 296 331 374 391 471 498 564 578 601 678 752 771 791 834 860 937 988 1020 1031 1108 1124 1158 1227 1273 1298 1376 1559 2942 3008 3044 3069", "structure_Å": "C1 0.00 0.00 0.68; H2 1.41 -0.72 0.99; H3 -0.16 0.91 1.29; C4 -0.89 -1.09 1.13; H5 -1.55 -0.86 1.97; C6 -0.54 -2.48 0.98; C7 0.72 -2.97 0.46; C8 0.76 -4.43 0.53; C9 -0.49 -4.84 1.13; H10 -0.70 -5.83 1.55; C11 -1.30 -3.67 1.39; H12 -2.11 -3.63 2.12; Ru(s) -0.19 0.26 -1.43; Ru(s) 2.07 0.47 -0.10; Ru(s) -2.22 -1.32 -0.70; Ru(s) 0.15 -2.45 -1.54; Ru(s) 2.47 -2.18 -0.14; Ru(s) 0.42 -5.16 -1.49; Ru(s) 2.67 -4.92 -0.12; Ru(s) -2.00 -4.05 -0.68"}}, "run_times": ["a search for a fragment's poses with the learned potential PET-MAD (92 atoms): 767 s on 16 vCPUs (Intel Xeon).", "a search for a step's saddles with the learned potential PET-MAD (92 atoms): 841 s on 16 vCPUs (AMD EPYC).", "rev-vdW-DF2 search for a saddle and its ends in our DFT code, with the learned potential PET-MAD choosing the steps, 2 runs (92 atoms): 456 to 1,157 s each on 16 vCPUs (AMD EPYC).", "rev-vdW-DF2 relaxation of a slab in our DFT code (80 atoms): 45 s on 16 vCPUs (AMD EPYC).", "rev-vdW-DF2 single point on a slab in our DFT code, with a search for lower electronic states, 3 runs (80 to 92 atoms): 31 to 628 s each on 16 vCPUs (AMD EPYC).", "r²SCAN+rVV10 single point on a slab in our DFT code, with a search for lower electronic states, 2 runs (80 to 92 atoms): 170 to 289 s each on 16 vCPUs (AMD EPYC).", "optB88-vdW single point on a slab in our DFT code, with a search for lower electronic states, 2 runs (80 to 92 atoms): 45 to 188 s each on 16 vCPUs (AMD EPYC, Intel Xeon).", "RPBE single point on a slab in our DFT code, with a search for lower electronic states, 2 runs (80 to 92 atoms): 39 to 153 s each on 16 vCPUs (AMD EPYC, Intel Xeon).", "searches for saddles and their ends with a learned potential, and not DFT (92 atoms): 21 s on one shared H100.", "rev-vdW-DF2 force constants of an adsorbate by finite differences in our DFT code, 2 runs (92 atoms): 1,163 to 1,182 s each on 16 vCPUs (Intel Xeon)."]}